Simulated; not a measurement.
{"formula": "MnSe2", "space_group": "Pa-3", "property": "the gap and the moments in a hybrid functional", "method": {"name": "a hybrid functional, starting from the crystal as relaxed in r²SCAN", "program": "dft", "settings": {"hybrid": "B3LYP"}, "run_in": "B3LYP", "as_run": ["The DFT code calculated the crystal as relaxed in r²SCAN, with no atom moved and in its magnetic order, in B3LYP, which has 20% exact exchange at every range, with parameters fitted to molecules."], "in_general": "Bands and any moments are made self-consistent in the hybrid from the ground state's magnetic order, with atoms held and without spin–orbit coupling. The less a crystal screens, the more exact exchange it needs. In our tests against 125 nonmagnetic solids' measured gaps, HSE06 was mostly nearer where PBE0 gave under 5 eV, which averaged 0.5 too wide. PBE0 was nearer above. Beyond 6.5 eV both fell short. The DFT code gives the levels and the moments, and our own scripts find the band edges among them."}, "notes": ["The DFT code calculated the crystal as relaxed in r²SCAN, with no atom moved and in its magnetic order, in B3LYP, which has 20% exact exchange at every range, with parameters fitted to molecules."], "values": {"band_gap_by_B3LYP_in_eV": 1.95}, "structure": {"cell": {"a": 6.407}, "sites": [["Mn", "4a", 0, 0, 0], ["Se", "8c", 0.3924, 0.3924, 0.3924]], "relaxed_in": "r²SCAN", "starting_structure": "a measured one from the Crystallography Open Database"}, "notes_on_the_results": {"notes": ["Band gap (B3LYP): 1.95 eV, indirect. The least direct gap is 2.17 eV. That is in the zone of the magnetic cell, which is twice as large as the crystal's primitive cell and folds its bands. r²SCAN's own gap is 0.77 eV, and its least direct gap is 1.02 eV.", "Moments in B3LYP: Mn 4.39 (4.34 before) μB, with a net moment of 0.00 μB per formula unit."]}, "run_times": {"this_calculation": ["B3LYP single point (24 atoms, 18 k-points, spin-polarised): 82 s on 16 vCPUs (Intel Xeon).", "B3LYP single point with band energies (24 atoms, 18 k-points, bands at 8 k-points, spin-polarised): 2.1 min on 32 vCPUs (AMD EPYC).", "Together these used 88 vCPU-minutes."]}}